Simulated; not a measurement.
{"what": "The least recoil energy that knocks W off a surface, as in sputtering and in the ion step of plasma atomic layer etching", "surface": "bare W(110), then modified (added O: 3 in the cell, or 3.5 per nm²)", "kick": "It's given to the W atom, along the outward normal.", "series": "Other records change the material, its ending, the modifier, its coverage, the kicked atoms or the angle.", "method": "Born–Oppenheimer molecular dynamics in plane-wave PAW DFT, with r²SCAN in VASP, a cutoff of 400 eV and no dipole correction. It has a shifted 2×2 mesh, Gaussian smearing of 0.2 eV, whose free energy it follows, and the PAW files O and W.", "search": "The kicked atoms are given one common velocity, and the rest start still, at 0 K. Velocity Verlet moves them on VASP's forces, with no thermostat and a time step that keeps each move under about 0.1 Å. As bonds stretch, the electrons are solved again from spin-polarised starts, and a lower state is taken. A trial near the threshold then goes back to about where that state became the lower. The energy that it still gains is added to the outward motion of the kicked atoms and their ligands. A trial ends once the leading atom has turned back, or has come clear, with whatever it carries, by 2.5 Å more than the covalent radii's sum and at least 4 Å, or by 0.8 Å less once it's over the whole slab and pulled by under 0.2 eV/Å. One that does neither in 1.6 ps or 700 steps, or that nears the slab's next image, counts as not leaving. One that is clear counts as leaving if it has energy to spare. That is its kinetic energy along the normal, less the binding that remains and the numerical drift of the total energy, of which a hot molecule, or one with atoms that weren't kicked, is charged only its rise's share. The binding comes from the slab and the fragment calculated apart, each neutral and as it stands. Kicks are tried until one that takes it off and one that doesn't lie within 6%. That assumes that a stronger kick never does less, which can fail where the atom runs into others or can take them with it. Where that seemed likely, a weaker kick was tried too.", "limits": "This is one site and one direction, and counts only the first flight. What leaves is taken to be neutral, and the electrons stay in their lowest state that was found. Their total spin is free to change, which a real flight may be too quick for, and would then cost more. There are no vibrations, which would spread the threshold, and no spin–orbit coupling, which would lower it for a heavy open-shell atom. It isn't the ion energy at which sputtering begins, since an ion passes on only part of its energy, and that has to be turned outwards.", "check_against_measurements": "Three thresholds in r²SCAN were checked against electron-beam damage. A threshold's largest part is the energy to free an atom, which was checked by 24 elements' cohesive energies, without zero-point or spin–orbit terms. In r²SCAN those are a mean of 0.36 eV (6%) off, and the differences between elements 0.51 eV (25%), of which 94% have the right sign. The three thresholds meet the marks that were set beforehand, but those differences miss theirs, of 20%, so a comparison between elemental solids is rough. W's own cohesive energy is 8.06 eV, 9.4% under the measured one (Kittel, 2005). Its bonds to other elements weren't checked.", "slab": "W₆₀O₃, over 85 Å². The slab was cut from the bulk crystal, with 5 atomic layers. The lowest 2 are held at the bulk's places. The modified layer is the lowest, in r²SCAN+rVV10 in our DFT code, of those that learned potentials proposed after 7,386 trial structures. A plasma leaves a layer that is less ordered, and often thicker. Its lattice is r²SCAN+rVV10's, from our DFT code. Its free atoms were relaxed in r²SCAN in VASP, to a largest force of 0.02 eV/Å.", "threshold_in_r²SCAN": {"eV": 11.7, "between_eV": [11.53, 12.17], "found": "where the spare energy vanishes, by interpolation", "the_W_leaves_just_above_it_as": "W", "ratio_to_the_frozen_removal_energy": 1.11}, "the_kicked_atoms": {"about": "In r²SCAN, before the kick. Bonds are judged by distance, up to 1.25 times the covalent radii's sum, but none is counted between a compound's cations, and only one for an H on a non-metal. Bader's charges scatter by about 0.1 e between like atoms.", "kicked_mass_Da": 183.8, "depth_of_the_W_under_the_highest_atom_Å": 1.15, "bonds_to_the_rest_Å": {"W–W": [2.65, 2.66, 2.74, 2.75, 2.82, 2.83, 3.13, 3.15, 3.15, 3.17], "W–O": [2.06]}, "in_the_way": "Going straight, a kicked W would pass 1.70 Å from O 60. They're 2.05 Å apart at rest, and their covalent radii sum to 2.28. So it probably has to squeeze past, and the threshold may not be a measure of its bonds alone.", "Bader_charges_e": {"the_kicked_W": 0.29, "mean_of_the_atoms_that_hold_it": {"O": -1.08, "W": 0.13}}}, "frozen_removal_energy": {"about": "The energy to take the kicked atoms far away with every atom frozen, theirs and the slab's, as single points on the r²SCAN structure. The slab and the free atoms are each neutral, and each the lowest that a few starting spins led to. The other methods start from r²SCAN's electronic states, and only rVV10 has long-range dispersion. Nothing relaxes, so it's more than a desorption energy.", "eV": {"r²SCAN": 10.55, "r²SCAN+rVV10": 10.97, "PBEsol": 11.86, "RPBE": 9.77}, "the_methods": "agree that it costs energy", "spread_eV": 2.09, "spread_%_of_r²SCAN's": 19.8, "moments_in_r²SCAN_μB": {"free W": 6, "the slab that is left": 0.12}, "note": "That is r²SCAN's lowest state of the free atom, but the real one's has 4 unpaired electrons, by ASE's table."}, "trials_in_r²SCAN": [{"kick_eV": 9.824, "outcome": "the W turned back", "after_fs": 230, "steps_calculated": 82, "highest_rise_Å": 3.05, "gained_by_changes_of_spin_state_eV": 0.01, "drift_of_the_total_energy_%_of_the_kick": 0.2}, {"kick_eV": 10.93, "outcome": "the W turned back", "after_fs": 367, "steps_calculated": 128, "highest_rise_Å": 3.78, "gained_by_changes_of_spin_state_eV": 0.02, "drift_of_the_total_energy_%_of_the_kick": 0.1}, {"kick_eV": 11.53, "outcome": "W comes clear, but would fall back", "after_fs": 516, "steps_calculated": 178, "highest_rise_Å": 4.97, "kinetic_energy_along_the_normal_eV": 0.04, "binding_that_remains_eV": 0.12, "spare_eV": -0.1, "gained_by_changes_of_spin_state_eV": 0.02, "drift_of_the_total_energy_%_of_the_kick": 0.2}, {"kick_eV": 12.17, "outcome": "W leaves", "after_fs": 344, "steps_calculated": 121, "highest_rise_Å": 4.98, "kinetic_energy_along_the_normal_eV": 0.39, "binding_that_remains_eV": 0.12, "spare_eV": 0.26, "gained_by_changes_of_spin_state_eV": 0.02, "drift_of_the_total_energy_%_of_the_kick": 0.1}, {"kick_eV": 13.54, "outcome": "W leaves", "after_fs": 265, "steps_calculated": 97, "highest_rise_Å": 4.73, "kinetic_energy_along_the_normal_eV": 0.53, "binding_that_remains_eV": 0.19, "spare_eV": 0.36, "gained_by_changes_of_spin_state_eV": 0.02, "drift_of_the_total_energy_%_of_the_kick": -0.1}, {"kick_eV": 14.28, "outcome": "WO leaves", "after_fs": 262, "steps_calculated": 97, "highest_rise_Å": 4.84, "kinetic_energy_along_the_normal_eV": 0.81, "binding_that_remains_eV": 0.12, "spare_eV": 0.66, "gained_by_changes_of_spin_state_eV": 0.36, "drift_of_the_total_energy_%_of_the_kick": 0.4}, {"kick_eV": 15.07, "outcome": "W leaves", "after_fs": 313, "steps_calculated": 120, "highest_rise_Å": 5.37, "kinetic_energy_along_the_normal_eV": 0.4, "binding_that_remains_eV": 0.13, "spare_eV": 0.24, "gained_by_changes_of_spin_state_eV": 0.01, "drift_of_the_total_energy_%_of_the_kick": 0.2}], "the_slowest_flight_that_left": {"about": "In r²SCAN, after the kick of 12.17 eV. The rise, the kinetic energy and the pull are along the normal, for the centre of mass of the kicked atoms with any ligands that hung on them, less any that have broken away. Their moment is that within the PAW spheres, which hold only part of it.", "columns": ["fs", "rise_Å", "kinetic_energy_eV", "the_cell's_potential_energy_eV", "pull_back_eV_per_Å", "moment_μB"], "rows": [[15.54, 0.54, 10.71, 1.29, 4.1, 0.0], [32.35, 1.08, 8.74, 3.03, 3.14, 1.16], [47.31, 1.51, 7.33, 4.65, 3.47, 2.2], [68.31, 2.05, 5.39, 6.07, 3.49, 3.02], [89.31, 2.51, 3.89, 7.65, 2.95, 3.42], [116.31, 3.01, 2.5, 9.4, 2.99, 3.72], [155.31, 3.52, 1.07, 10.21, 1.69, 4.25], [209.31, 4.02, 0.65, 10.71, 0.54, 4.48], [275.31, 4.52, 0.47, 10.83, 0.27, 4.52]], "hardest_pull_eV_per_Å": 4.1, "at_a_rise_of_Å": 0.54, "as_W_comes_clear": {"angle_from_the_normal_deg": 35, "kinetic_energy_of_its_sideways_motion_eV": 0.2, "kinetic_energy_of_the_slab_eV": 0.94, "largest_move_of_an_atom_of_the_slab_Å": 0.27}}, "least_energy_of_a_particle_that_could_give_the_kick": {"about": "By the kinematics of one elastic head-on collision, from the r²SCAN threshold. They hold only for one direct hit from behind the atom, as by an electron that has crossed a thin foil, and aren't thresholds for a plasma's ions.", "an_ion_eV": {"He": 140.0, "Ne": 32.8, "Ar": 19.9, "Kr": 13.6, "Xe": 12.0}, "an_electron_keV": 613.0}, "tests_of_the_method": {"The frozen removal energy in r²SCAN on a shifted 4×4 mesh": {"eV": 10.69, "difference_eV": 0.14, "difference_%": 1.3}}, "structure": {"about": "In Å, with atoms counted from 0.", "cell": [[10.485, 0.0, 0.0], [-3.813, 8.088, 0.0], [0.0, 0.0, 24.1]], "symbols": ["W", "W", "W", "W", "W", "W", "W", "W", "W", "W", "W", "W", "W", "W", "W", "W", "W", "W", "W", "W", "W", "W", "W", "W", "W", "W", "W", "W", "W", "W", "W", "W", "W", "W", "W", "W", "W", "W", "W", "W", "W", "W", "W", "W", "W", "W", "W", "W", "W", "W", "W", "W", "W", "W", "W", "W", "W", "W", "W", "W", "O", "O", "O"], "positions": [[-0.477, 4.718, 2.0], [0.0, 7.414, 2.0], [1.43, 0.674, 2.0], [1.906, 3.37, 2.0], [2.383, 6.066, 2.0], [4.289, 2.022, 2.0], [4.766, 4.718, 2.0], [5.242, 7.414, 2.0], [6.672, 0.674, 2.0], [7.149, 3.37, 2.0], [-2.86, 6.066, 2.0], [-0.953, 2.022, 2.0], [0.953, 5.392, 4.235], [5.242, 0.0, 4.235], [2.86, 1.348, 4.235], [3.336, 4.044, 4.235], [3.813, 6.74, 4.235], [5.719, 2.696, 4.235], [6.196, 5.392, 4.235], [0.0, 0.0, 4.235], [8.102, 1.348, 4.235], [-1.906, 4.044, 4.235], [-1.43, 6.74, 4.235], [0.477, 2.696, 4.235], [2.379, 6.064, 6.475], [6.677, 0.662, 6.458], [4.293, 2.021, 6.474], [4.762, 4.726, 6.463], [5.246, 7.413, 6.474], [7.145, 3.368, 6.475], [-2.855, 6.054, 6.458], [1.426, 0.672, 6.475], [-0.957, 2.03, 6.463], [-0.473, 4.717, 6.474], [-0.004, 7.422, 6.463], [1.911, 3.358, 6.458], [3.811, 6.73, 8.702], [8.099, 1.343, 8.723], [5.722, 2.674, 8.668], [6.209, 5.388, 8.725], [0.003, -0.022, 8.668], [-1.908, 4.034, 8.702], [-1.433, 6.735, 8.723], [2.858, 1.338, 8.702], [0.49, 2.692, 8.725], [0.956, 5.37, 8.668], [5.255, -0.004, 8.725], [3.333, 4.039, 8.723], [5.26, 7.396, 10.927], [-0.901, 1.908, 10.791], [7.146, 3.365, 10.922], [-2.881, 6.139, 10.886], [1.427, 0.669, 10.922], [-0.459, 4.7, 10.927], [0.052, 7.3, 10.791], [4.307, 2.004, 10.927], [1.884, 3.443, 10.886], [2.38, 6.061, 10.922], [6.65, 0.747, 10.886], [4.818, 4.604, 10.791], [7.375, -0.826, 12.076], [-2.156, 4.566, 12.076], [2.609, 1.87, 12.076]], "held_atoms": [0, 1, 2, 3, 4, 5, 6, 7, 8, 9, 10, 11, 12, 13, 14, 15, 16, 17, 18, 19, 20, 21, 22, 23], "kicked_atoms": [48], "direction_of_the_kick": [0, 0, 1], "moves_of_over_0.2_Å_by_the_end_of_the_trial_at_12.17_eV": {"W 48": [-0.95, 0.26, 4.98], "W 51": [0.26, 0.03, -0.07], "O 60": [-0.23, -0.12, -0.04]}}, "run_times": ["r²SCAN relaxation in VASP (63 atoms): 1,040 s on 32 vCPUs (Intel Xeon).", "single point in VASP (r²SCAN), 9 runs (61 to 63 atoms): 245 to 863 s each on 32 vCPUs (AMD EPYC, Intel Xeon).", "single points of a free atom or molecule in VASP, in several spin states (r²SCAN), 2 runs (1 to 2 atoms): 160 to 588 s each on 16 vCPUs (AMD EPYC).", "a leg of a r²SCAN trajectory in VASP, 26 runs (63 atoms): 1,690 to 9,893 s each on 32 vCPUs (AMD EPYC, Intel Xeon).", "single points in VASP (r²SCAN, r²SCAN+rVV10, PBEsol, RPBE), 2 runs (62 to 63 atoms): 271 to 353 s each on 32 vCPUs (AMD EPYC, Intel Xeon).", "single points of a free atom or molecule in VASP, in several spin states (r²SCAN, r²SCAN+rVV10, PBEsol, RPBE) (1 atoms): 1,094 s on 16 vCPUs (AMD EPYC).", "r²SCAN single point in VASP, with Bader's charges by critic2 (63 atoms): 205 s on 32 vCPUs (AMD EPYC)."]}